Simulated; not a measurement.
{"series": "RuF* → Ru* + F* on Ru(0001)", "what_changes": "the layer that covers the face", "about": "These values are gathered from the members' own records, and the series may have further members that aren't given here. A pair of members is compared in the methods that have both. The methods disagree on it if two put it in opposite orders, each by more than any stated margin, and it's otherwise too close to tell if one is within that margin. Signs are counted likewise. A percentage is null where the mean size is within the margin. Agreement between methods doesn't show that they're right.", "quantities": [{"quantity": "the top above the reactants, in eV", "methods_and_checks": ["Plane-wave PAW DFT. rev-vdW-DF2 made the structures and vibrations, from starts that learned potentials proposed, and r²SCAN+rVV10, optB88-vdW and RPBE are single points on those structures. optB88-vdW is close kin to rev-vdW-DF2, so their agreement shows little. RPBE has no dispersion, so it binds large fragments too weakly, to the slab and to each other. A star marks what is adsorbed. Energies are electronic, with no zero-point energy unless they say so. PET-MAD ran with D3 dispersion. A covered cell keeps its whole layer, and no barrier to getting through that is counted. Against 15 barriers of small molecules on Ru, Rh, Ir and NiAl, derived from measurements (three are those of functionals that match molecular beams, one of them RPBE), the mean absolute error was 0.41 eV (46% of the mean size) in rev-vdW-DF2, 0.50 (55%) in r²SCAN+rVV10, 0.35 (39%) in optB88-vdW and 0.16 (18%) in RPBE. On average rev-vdW-DF2 put the 7 from the gas 0.56 eV (77%) too low, the 5 splittings on the surface 0.29 eV (31%) too low and the 3 recombinations 0.28 eV (22%) too high. In rev-vdW-DF2, 29 differences between them of over 0.2 eV (0.87 on average) were 58% off, and 86% had the right sign. So rev-vdW-DF2 missed our pass mark (0.2 eV and 25%, with differences under 50% off and 85% right in sign). RPBE met it. Trends between faces are barely tested. No measured case had a halogen, a precursor or a large ligand, or was on Mo or a silicide. That check is of clean faces. Among spectators only two values were checked, water's binding among O on Ru and CO's barrier to burning among O on Rh (with 0.44 of a layer, against the measured 0.5), and the mean absolute error was 0.18 eV (20% of the mean size) in rev-vdW-DF2, 0.33 (37%) in r²SCAN+rVV10, 0.18 (21%) in optB88-vdW and 0.27 (30%) in RPBE. These are too few for a pass."], "members": [{"member": "none", "r²SCAN+rVV10": 1.07, "optB88-vdW": 1.09, "RPBE": 1.28}, {"member": "C*, 4 in the cell, or 3.9 a nm²", "note": "Its own record lists doubts.", "rev-vdW-DF2": 1.13, "r²SCAN+rVV10": 1.09, "optB88-vdW": 1.09, "RPBE": 1.33}, {"member": "I*, 6 in the cell, or 5.9 a nm²", "note": "Its own record lists doubts.", "rev-vdW-DF2": 0.55, "r²SCAN+rVV10": 0.64, "optB88-vdW": 0.52, "RPBE": 0.49}, {"member": "N*, 6 in the cell, or 5.9 a nm²", "note": "Its own record lists doubts. ", "rev-vdW-DF2": 1.05, "r²SCAN+rVV10": 1.04, "optB88-vdW": 0.99, "RPBE": 1.2}, {"member": "SiF*, 8 in the cell, or 7.9 a nm²", "note": "Its own record lists doubts. ", "r²SCAN+rVV10": 1.91, "optB88-vdW": 1.81, "RPBE": 1.92}, {"member": "NH*, 10 in the cell, or 9.8 a nm²", "note": "Its own record lists doubts.", "rev-vdW-DF2": 1.53, "r²SCAN+rVV10": 1.52, "optB88-vdW": 1.5, "RPBE": 1.77}, {"member": "O*, 12 in the cell, or 11.8 a nm²", "note": "Its own record lists doubts.", "rev-vdW-DF2": 0.96, "r²SCAN+rVV10": 1.12, "optB88-vdW": 0.93, "RPBE": 1.15}, {"member": "Si*, 16 in the cell, or 15.7 a nm²", "note": "The Ru–F distance is already 2.67 Å in the minimum before this saddle, which is past what counts as a bond. Its own record lists doubts.", "rev-vdW-DF2": 0.56, "r²SCAN+rVV10": 0.52, "optB88-vdW": 0.49, "RPBE": 0.64}, {"member": "B*, 24 in the cell, or 23.6 a nm²", "note": "On the lowest proposed path DFT couldn't converge this step's saddle, so the barrier is only an estimate, which may be too high or too low. Its own record lists doubts. ", "rev-vdW-DF2": -0.01, "r²SCAN+rVV10": 0.05, "optB88-vdW": -0.02, "RPBE": -0.02}]}]}